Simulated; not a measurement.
{"formula": "CeRhSb", "space_group": "F-43m", "property": "relaxed structure and formation energy", "method": {"name": "r²SCAN", "program": "dft", "known_error": "On compounds other than oxides and halides in our tests, it missed measured formation enthalpies by 0.06 eV per atom and volumes by 1.6% on average. Its competing phases and elements may have used any of our builds. Put on one zero, their energies agreed within 0.13 meV per atom in nine of ten, but about one magnetic run in fifty ended in another state."}, "notes": ["A learned potential took the relaxation's first steps, and DFT finished it. No distortion of lower symmetry was looked for, except any that an order of spins or orbitals brings, so the crystal may be unstable against one.", "The values with spin–orbit coupling rest on a further run, with no atom moved. All the others leave it out.", "The hull is built from a list of measured and predicted phases of these elements, in the same method. Most of those were relaxed by a learned potential and then loosely by DFT, which in a few left the potential's cell as it was.", "In our tests the cohesive energies of 22 transition metals missed by 0.4 eV per atom on average, and a compound carries its elements' errors in proportion.", "The formation energy is relative to fcc Ce, fcc Rh and rhombohedral Sb.", "r²SCAN leaves the 4f electron of trivalent Ce at the Fermi level, which can make an insulator a metal. A partly filled 4f shell has several states in r²SCAN, and a calculation can end in one that is up to 0.1 eV per atom above the lowest."], "caution": "Some of these results are doubtful; see the notes after them.", "values": {"formation_energy_eV_per_atom": -1.059, "energy_above_hull_meV_per_atom": 29, "cohesive_energy_eV_per_atom": 5.04, "band_gap_eV": 0.31, "gap_is_direct": false, "least_direct_gap_eV": 0.34, "density_g_per_cm3": 8.45, "volume_Å3_per_atom": 23.88, "magnetic_order": "none", "formation_energy_with_spin_orbit_eV_per_atom": -1.064, "band_gap_with_spin_orbit_eV": 0.25, "least_direct_gap_with_spin_orbit_eV": 0.27, "dimensions_of_bonding": 3, "is_polar": false, "nearest_neighbours_Å": {"Ce–Rh": 2.85, "Rh–Sb": 2.85}, "neighbours": {"Ce": "4 Rh at 2.85 Å and 6 Sb at 3.30 Å", "Rh": "4 Sb at 2.85 Å and 4 Ce at 2.85 Å", "Sb": "4 Rh at 2.85 Å and 6 Ce at 3.30 Å"}, "lowest_mixture_of_other_formulas": [{"formula": "Ce3Rh4Sb4", "space_group": "Immm", "share_of_atoms": 0.407, "formation_energy_eV_per_atom": -0.979, "structure_is_by_analogy": true}, {"formula": "CeSb", "space_group": "Fm-3m", "share_of_atoms": 0.296, "formation_energy_eV_per_atom": -1.414, "structure_is_from": "the Materials Project"}, {"formula": "Ce2Rh5Sb", "space_group": "Pbam", "share_of_atoms": 0.296, "formation_energy_eV_per_atom": -0.798, "structure_is_by_analogy": true}], "energy_above_that_mixture_meV_per_atom": -5}, "measured": ["Measured on CeSbRh (Pnma): volume 22.53 Å³/atom (293 K, diffraction).", "Measured on CeSbRh (Pnma): volume 22.42 Å³/atom (293 K, diffraction)."], "structure": {"cell": {"a": 6.593}, "sites": [["Ce", "4a", 0, 0, 0], ["Rh", "4c", 0.25, 0.25, 0.25], ["Sb", "4b", 0.5, 0.5, 0.5]], "relaxed_in": "r²SCAN", "before_relaxation": {"source": "a calculated one from the Alexandria database", "space_group": "F-43m", "cell": {"a": 6.619}, "sites": [["Ce", "4a", 0, 0, 0], ["Rh", "4c", 0.25, 0.25, 0.25], ["Sb", "4b", 0.5, 0.5, 0.5]]}}, "notes_on_the_results": {"notes": ["With a gap as narrow as this crystal's, r²SCAN can put the wrong valley lowest, as it does in Ge.", "The crystal lies 29 meV per atom above another structure of this formula, a measured one (COD 4001286) in space group Pnma. That structure has a formation energy of −1.088 eV per atom and 22.6 Å³ per atom, and is listed with 12 atoms in its primitive cell. On its own mesh of k-points, that structure's gap is zero in r²SCAN (a full calculation may find another magnetic order, and a gap that differs by about 1 eV).", "The relaxed crystal is itself among the listed phases, one built by analogy with a form of ThRhSb.", "No lower state came from starting with parallel or opposed spins.", "The band gap is indirect, from Γ to a point near k = (0.22, 0.22, 0.22). The least direct gap lies at Γ. Here k is in the reciprocal axes of the conventional cell.", "Spin–orbit coupling changes the gap by at most a third, and on average narrows the direct gaps by under a third of the least one, so the bands are taken not to be inverted by it.", "In r²SCAN, a gap as narrow as this crystal's is often half the real one, or less."]}, "run_times": {"relaxation_and_ground_state": ["The learned potential PET-MAD, first guess at the structure, which DFT may not use (3 atoms): 13 s on 4 vCPUs (AMD EPYC).", "r²SCAN single point, 10 runs: from 5 s (3 atoms, 8×8×8 k-mesh) to 21 s (12 atoms, 64 k-points, spin-polarised, light settings) on 4 vCPUs (Intel Xeon), summing to 99 s.", "r²SCAN relaxation (3 atoms, 7×7×7 k-mesh, 4 steps): 9 s on 4 vCPUs (Intel Xeon).", "r²SCAN single point with band energies, 3 runs (3 atoms, 7×7×7 k-mesh): from 7 s (bands at 16 k-points) to 11 s (bands at 72 k-points) on 4 vCPUs (Intel Xeon), summing to 25 s.", "r²SCAN+SOC single point with band energies, 2 runs (3 atoms, 6×6×6 k-mesh): 10 s (bands at 9 k-points) and 16 s (with a search for the band edges over many further k-points) on 4 vCPUs (Intel Xeon).", "Together these used 11 vCPU-minutes."]}}